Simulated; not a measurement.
{"formula": "Ti3W(PO4)6", "space_group": "R3", "property": "point defect", "of": {"defect": "Nb on Ti's site", "site": ["Ti", "3a", 0, 0, 0]}, "method": {"name": "r²SCAN supercell at one k-point, searched from several starting structures in PBEsol, corrected for its size, and set against HSE06's band edges", "program": "VASP 6.6.1, with our DFT code for the band edges and the permittivity, and pydefect 0.10.1 for the correction"}, "notes": ["Charges from +1 to −1 were calculated, in a supercell of 102 atoms whose images lie 8.8 Å apart. There, at one mean-value k-point, away from Γ, VASP relaxed twelve defect structures with PBEsol, and then, with r²SCAN, the best at each charge that the defect held. A relaxation stops, often at its first step in the second functional, once it is predicted to gain under 4 meV more in the first or 8 meV in the second, and that gain is counted. One that runs out of steps may have up to 50 meV left. The size correction (after Kumagai and Oba) uses a static permittivity of 12.8 to 13.5 by axis. Of three sites it is on the one that is lowest at a charge of +1, by 0.01 and 0.03 eV in PBEsol. Its other charges were started only there, and on another site its levels may differ.", "The band edges are HSE06's, by our DFT code, 3.9 eV apart. Aligned by the mean electrostatic potential, HSE06's valence-band top lies 0.79 eV below r²SCAN's, and its conduction-band bottom 0.35 eV above r²SCAN's, whose gap is 2.79 eV with the supercell's settings. These values leave out spin–orbit coupling, which narrows the ground state's gap by 0.09 eV. Unless it is said below, a deep level stays put while those edges move, so its depth changes by that edge's shift.", "Only the nearest neighbours are listed, so longer bonds may be left out.", "The remaining notes are on the crystal's structure and ground state.", "The gap in r²SCAN is typically 20 to 30% too narrow, by our tests."], "caution": "Some of these results are doubtful; see the notes after them.", "values": {"stable_charges": null, "transition_levels": null}, "structure": {"cell": {"a": 8.517, "c": 21.923}, "sites": [["Ti", "3a", 0, 0, 0], ["Ti", "3a", 0, 0, 0.2187], ["Ti", "3a", 0, 0, 0.5019], ["W", "3a", 0, 0, 0.7184], ["P", "9b", 0.0005, 0.7229, 0.1106], ["P", "9b", 0.0009, 0.2849, 0.6078], ["O", "9b", 0.0159, 0.8235, 0.0522], ["O", "9b", 0.0147, 0.8263, 0.7671], ["O", "9b", 0.0477, 0.2029, 0.5546], ["O", "9b", 0.0569, 0.2095, 0.267], ["O", "9b", 0.1528, 0.4776, 0.6178], ["O", "9b", 0.1607, 0.478, 0.3336], ["O", "9b", 0.1711, 0.7119, 0.1207], ["O", "9b", 0.1809, 0.7215, 0.8319]], "relaxed_in": "r²SCAN", "starting_structure": "a calculated one from the Materials Project"}, "ground_state": {"method": "r²SCAN", "program": "our DFT code", "energy_above_hull_meV_per_atom": 2, "magnetic_order": "none"}, "notes_on_the_results": {"notes": ["The defect's levels aren't settled, since at a charge of −1 a run didn't finish or didn't settle.", "The study goes on without counting those runs of the defect, so none of the numbers below is settled. That leaves no calculated state at a charge of −1, though one there may be stable. It may lie far lower, so any formation energy below may be far too high, and any charge beyond those that were calculated is a guess. As the Fermi level rises through the gap, the defect's charge goes from +1 to 0. (+1/0) lies 2.91 eV above the valence-band top and 1.02 eV below the conduction-band bottom: its electron traps itself on a single W (one with 6 O neighbours). That comes from the closed shell's own orbital, counted from the band edge, which avoids the self-interaction that spreads such a carrier. This level moves with that edge, so HSE06's shift is no part of its depth.", "At a charge of +1, it has 6 O at 1.95 to 1.99 Å, where Ti had 6 O at 1.90 to 1.95 Å. At a charge of 0 the defect has the trapped electron. 72% of its orbital is on one W. The W's 6 bonds to O, of 1.87 to 1.93 Å, lengthen by between 0.00 and 0.07 Å.", "Formation energy, not settled: 0.03 eV with the Fermi level in mid-gap (−1.93 eV at the valence-band top and 0.98 eV at the conduction-band bottom), under the conditions of growth that favour the defect most, with chemical potentials, counted from the elements at 0 K, of −5.70 eV for Nb and −6.10 eV for Ti, in equilibrium with solid WO₃ from the Materials Project, solid TiP₂O₇ (structure by analogy), solid W₇O₁₇(PO₄)₂ from the Materials Project and solid TiNb(PO₄)₃ from the Materials Project. Where the energy is below zero, the defect would form until it had moved the Fermi level. These energies put the crystal 2 meV per atom above its competing phases of other formulas, which is within the functional's error, so it is taken as level with them, which narrows the chemical potentials' range or fixes them.", "At a charge of 0 the defect can capture a hole from the valence-band top, which frees 2.91 eV. Its luminescence isn't settled, since its levels aren't, so these numbers are only for information. The atoms then move, by 1.5 amu^½ Å in mass-weighted distance, and give 0.80 eV to phonons, so the emission peaks at 2.11 eV. Of that relaxation, 0.27 eV is the correction for the cell's size, mostly for the ions' polarisation beyond it. The motion and its forces are only those within the cell. By the forces that set off that motion, the phonons' mean energy is 115 meV, and so the Huang–Rhys factor is 6.9. That makes the band 0.71 eV wide at half its height in the cold, and 0.72 eV at 300 K. The two states' parabolas cross 1.4 eV up, which is the classical barrier to capture without light. Any error in HSE06's gap passes into these energies.", "At a charge of −1 at least one starting structure didn't settle, or rearranged the whole cell, and is left out. Where Nb has a partly filled d or f shell, its levels are less sure, since r²SCAN misplaces such a shell. At a charge of −1 the extra electrons spread widely from each of the search's usual starting structures that settled in PBEsol, whose conduction band lies too low. A DX centre isn't ruled out."], "on_the_method": {"known_error": "Twenty donors' levels were 0.15 eV from measured ones on average, but the seven deeper than 0.1 eV were 0.4 off and the worst 1.4; formation energies were 0.5 eV off for Schottky and Frenkel pairs, nearly all in halides, and a like calculation of neutral oxygen vacancies was 0.8 eV off."}}, "run_times": {"this_property": ["Our DFT code, r²SCAN single point (34 atoms, 3×3×3 k-mesh): 19 s on 4 vCPUs (AMD EPYC).", "Our DFT code, HSE06 single point with band energies (34 atoms, 3×3×3 k-mesh, bands at 3 k-points): 3.2 min on 16 vCPUs (AMD EPYC).", "Our DFT code, r²SCAN single point with band energies (34 atoms, 50 k-points, bands at 4 k-points): 11 s on 16 vCPUs (AMD EPYC).", "Our DFT code, r²SCAN DFPT Γ-point phonons, permittivity and Born charges with their ground state (34 atoms, 50 k-points, further k-points of its own for the field's response): 2.6 min on 16 vCPUs (AMD EPYC).", "pydefect, finite-size charge corrections, 16 runs: 1 to 4 s each on 4 vCPUs, summing to 33 s.", "Its runs, timed or not, include those on the perfect crystal, and any on an element, but not those behind its hull of competing phases."]}}